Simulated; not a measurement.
{"formula": "Pb2TmSbO6", "space_group": "R-3", "property": "Seebeck coefficient against doping and temperature", "of": {"carriers": "electrons"}, "method": {"name": "Boltzmann equation at a constant relaxation time, on HSE06's bands without spin–orbit coupling, as our own script fitted them to its levels and r²SCAN's", "program": "Our DFT code and BoltzTraP2 26.3.1", "known_error": "In our only tests with gaps over 1 eV in r²SCAN, on three oxides and TiCoSb, whose gaps reach 2.2 eV, it fell short of all 14 measured coefficients, typically by a third. Those tests were with spin–orbit coupling."}, "notes": ["BoltzTraP2 interpolated the bands from 336 k-points that symmetry leaves distinct, and misses further points near the edges by about 1 meV.", "Each mass is that of one parabolic band with as many electrons and the same conductivity or Seebeck coefficient.", "The values without an axis are for grains of all orientations side by side.", "While one sign of carrier conducts, the coefficient depends on how the relaxation time changes with energy, and not on its length. The second set of values has scattering in proportion to the density of states, which in doped crystals missed measurements by more, nearly always falling short, and sometimes had the wrong sign.", "The highest power factor is sought among the dopings of 10¹⁷ to 10²¹ per cm³ that give the coefficient the carriers' own sign, and leave the Fermi level within 0.5 eV of the gap.", "Doping only moves the Fermi level in the static crystal's bands, which is crude at 10²¹ per cm³. Phonon drag and polarons are left out, and whether the crystal can be so doped or so heated isn't calculated.", "The remaining notes are on the crystal's structure and ground state.", "Tm is calculated as trivalent, with its 4f electrons held in the core, so their moment and levels are left out. Its PAW file is pslibrary's, regenerated with an added f projector that was set by agreement with VASP.", "Tm's empty 4f level may really lie below the conduction band, and narrow the gap.", "The gap in r²SCAN is usually too narrow, unless a real 4f level lies inside it.", "With spin–orbit coupling a gap in r²SCAN is usually too narrow, so it needn't be nearer the real one than the gap without.", "The ground state's values with spin–orbit coupling are our DFT code's without it, plus the changes that VASP finds in r²SCAN, since our DFT code can't add it with our PAW files that hold 4f electrons in the core."], "caution": "Some of these results are doubtful; see the notes after them.", "values": {"net_doping_per_cm3": [1e+18, 1e+19, 1e+20, 1e+21], "seebeck_coefficient_microvolt_per_K": {"300 K": [-478, -283, -112, -29], "600 K": [-569, -372, -185, -57], "900 K": [-624, -426, -234, -83]}, "seebeck_coefficient_with_scattering_by_density_of_states_microvolt_per_K": {"300 K": [-427, -235, -78, -10], "600 K": [-517, -321, -139, -22], "900 K": [-569, -371, -181, -34]}, "seebeck_coefficient_by_axis_microvolt_per_K": {"a": {"300 K": [-478, -282, -112, -28], "600 K": [-568, -371, -184, -55], "900 K": [-622, -424, -233, -80]}, "c": {"300 K": [-478, -283, -113, -30], "600 K": [-570, -373, -186, -60], "900 K": [-626, -428, -237, -89]}}, "conductivity_over_relaxation_time_1e18_per_ohm_m_s": {"300 K": [0.068, 0.68, 6.6, 54], "600 K": [0.065, 0.65, 6.4, 53], "900 K": [0.062, 0.62, 6.1, 51]}, "conductivity_over_relaxation_time_by_axis_1e18_per_ohm_m_s": {"a": {"300 K": [0.063, 0.63, 6.1, 49], "600 K": [0.06, 0.6, 5.9, 48], "900 K": [0.057, 0.57, 5.6, 46]}, "c": {"300 K": [0.079, 0.79, 7.6, 65], "600 K": [0.076, 0.75, 7.4, 64], "900 K": [0.072, 0.72, 7.1, 62]}}, "fermi_level_above_the_conduction_band_bottom_eV": {"300 K": [-0.08, -0.02, 0.08, 0.36], "600 K": [-0.21, -0.09, 0.05, 0.35], "900 K": [-0.37, -0.19, 0.01, 0.34]}, "conductivity_mass_in_electron_masses": {"300 K": [0.41, 0.41, 0.43, 0.52], "600 K": [0.43, 0.43, 0.44, 0.53], "900 K": [0.45, 0.46, 0.46, 0.55]}, "seebeck_mass_in_electron_masses": {"300 K": [0.89, 0.89, 0.89, 0.95], "600 K": [0.9, 0.9, 0.91, 0.96], "900 K": [0.91, 0.92, 0.92, 0.97]}, "highest_power_factor_over_relaxation_time_1e10_W_per_m_K2_s": {"300 K": 8.5, "600 K": 23, "900 K": 41}, "doping_at_that_power_factor_per_cm3": {"300 K": 7e+19, "600 K": 2e+20, "900 K": 4e+20}, "seebeck_coefficient_at_that_power_factor_microvolt_per_K": {"300 K": -136, "600 K": -134, "900 K": -139}}, "structure": {"cell": {"a": 5.887, "c": 14.068}, "sites": [["Pb", "6c", 0, 0, 0.2615], ["Tm", "3a", 0, 0, 0], ["Sb", "3b", 0, 0, 0.5], ["O", "18f", 0.0266, 0.4532, 0.2504]], "relaxed_in": "r²SCAN", "starting_structure": "a calculated one from the Materials Project"}, "ground_state": {"method": "r²SCAN", "program": "our DFT code", "energy_above_hull_meV_per_atom": 24, "magnetic_order_without_4f_moments": "none"}, "notes_on_the_results": {"notes": ["The bands are r²SCAN's, corrected by a fit to HSE06's own levels at 58 k-points. Near the edges the fit misses a point that is left out of it by about 2 meV, on average.", "The bands have a gap of 3.99 eV, against a gap of 3.34 eV in r²SCAN. The 4f electrons of Tm are held in the core. That leaves out their moments, which would scatter the carriers, and their levels, which may lie in the gap and trap them.", "Within 0.3 eV of their bottom, the conduction bands have minima at the zone-boundary point k = (0, 0.5, 1) (3 valleys). Here k is in the reciprocal axes of the conventional cell. Valleys with a barrier of under 15 meV between them count as one.", "These bands leave out spin–orbit coupling, which our DFT code can't give with the PAW files that we made to hold 4f in the core. It would change the coefficient wherever it splits or moves a band's edge. In VASP's r²SCAN, the bands have a gap of 3.09 eV with it, and a gap of 3.35 eV without.", "The remaining notes are on the crystal's structure and ground state.", "Another structure of this formula, one from the Materials Project in space group C2/c, lies 7 meV per atom below the crystal.", "The ground state's band edges weren't searched for again with spin–orbit coupling, so its gap with that may be too wide."]}, "run_times": {"this_property": ["Our DFT code, r²SCAN single point with band energies, 4 runs (10 atoms, 4×4×4 k-mesh): from 6 s (bands at 10 k-points) to 10 s (bands at 60 k-points) on 4 vCPUs (AMD EPYC), summing to 31 s.", "Our DFT code, r²SCAN single point with band energies (10 atoms, 4×4×4 k-mesh, bands at 212 k-points): 7 s on 16 vCPUs (AMD EPYC).", "Gaussian-process model of a hybrid's correction to the bands, 3 runs: 2 s each on 4 vCPUs (Intel Xeon), summing to 6 s.", "Our DFT code, HSE06 single point with band energies, 2 runs (10 atoms, 50 k-points, light settings): 86 s (bands at 20 k-points) and 2.1 min (bands at 28 k-points) on 16 vCPUs (AMD EPYC).", "BoltzTraP2, band interpolation and Boltzmann transport (10 atoms, 6 bands, 336 irreducible k-points): 6 s on 4 vCPUs (Intel Xeon).", "BoltzTraP2, band interpolation and search for valleys (10 atoms, 6 bands, 336 irreducible k-points): 6 s on 4 vCPUs (Intel Xeon).", "Together these used 62 vCPU-minutes."]}}